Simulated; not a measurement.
{"formula": "Rb2AcNpSe4", "space_group": "P2/m", "property": "Bader charges", "method": {"name": "r²SCAN+rVV10, with Bader's analysis of the density", "program": "our DFT code", "known_error": "In our tests on over 100 crystals, our DFT code's and VASP's mean charges of an element differed by 0.01 e in the median, and by about 0.3 e at most, in perchlorates, where our DFT code's match a calculation with all the electrons."}, "notes": ["A Bader charge is not an oxidation state: in a salt it's usually smaller, and in an alloy it also counts how the atoms share the space.", "Our own script averages the atoms' charges, and gives any maximum of the density on a bond between two like atoms of a non-metal or metalloid to those atoms.", "The values leave out spin–orbit coupling.", "The remaining notes are on the crystal's structure and ground state.", "A partly filled 5f shell has several states in r²SCAN, and a calculation can end in one that is up to 0.1 eV per atom above the lowest, with another gap and another ranking of the magnetic orders.", "The ground state's moments on neptunium are the spins alone, without the orbital moments that spin–orbit coupling brings. The real moments on neptunium, and their order, may be quite different, or they may vanish.", "r²SCAN puts the filled 5f levels of neptunium too high and the empty ones too low, so the real gap may be much wider than r²SCAN's.", "With spin–orbit coupling a gap in r²SCAN+rVV10 is usually too narrow, so it needn't be nearer the real one than the gap without.", "r²SCAN+rVV10 can choose the wrong magnetic order, or give one to a crystal that really has none."], "caution": "The crystal's structure or ground state is in some doubt; see the notes after the results.", "structure": {"cell": {"a": 7.731, "b": 4.461, "c": 8.296, "beta": 108.05}, "sites": [["Rb", "1a", 0, 0, 0], ["Rb", "1e", 0.5, 0.5, 0], ["Ac", "1f", 0, 0.5, 0.5], ["Np", "1g", 0.5, 0, 0.5], ["Se", "2m", 0.2477, 0, 0.709], ["Se", "2n", 0.2767, 0.5, 0.2975]], "relaxed_in": "r²SCAN+rVV10", "starting_structure": "a calculated one from the Alexandria database"}, "values": {"mean_charges_e": {"Rb": 0.79, "Ac": 1.99, "Np": 1.82, "Se": -1.35}, "mean_basin_volumes_Å3": {"Rb": 29.3, "Ac": 25.9, "Np": 23.2, "Se": 41.1}}, "ground_state": {"method": "r²SCAN+rVV10", "program": "our DFT code", "energy_above_hull_meV_per_atom": 9, "magnetic_order": "ferromagnetic", "kind_of_order_is_decided_in_this_method": false}, "notes_on_the_results": {"notes": ["The remaining notes are on the crystal's structure and ground state.", "The magnetic order is undecided, since the lowest states are too close to rank with confidence.", "The gap depends on the order: in r²SCAN+rVV10 and on the same k-points, another state, with opposed spins and no net moment, has a gap that is 0.12 eV wider."]}, "run_times": {"this_property": ["Our DFT code, r²SCAN+rVV10 single point with Bader charges (8 atoms, 140 k-points, spin-polarised): 59 s on 16 vCPUs (Intel Xeon)."]}}